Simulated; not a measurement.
{"material": "amorphous SiO₂/largely crystalline HfO₂ with an oxide layer of 75% Sr and 25% Pr", "family": "dipole layers between amorphous silica and largely crystalline hafnia", "design": {"dopant": "Sr", "codopant": "Pr", "share": 25}, "added_cations_1e14_per_cm2": {"Pr": 1.81, "Sr": 5.44}, "method": "Learned potentials made this structure. NEP89 quenched the two films, and PET-MAD relaxed them, and then, with every mass set to 25 u, melted the middle of the stack at 5000 K, held it at 3200 K for 4.5 ps, cooled it to 1400 K in 9 ps and then to 100 K, and relaxed it. r²SCAN in our DFT code at 500 eV (PAW, Γ point, dipole correction) then relaxed it for up to 12 steps, towards 0.12 eV/Å. Atoms tagged 0 stayed where the potentials put them, and those tagged 2 moved as one body. The undoped stacks' and crystalline oxides' values were calculated beforehand in our DFT code, with the same PAW files. A threshold shift is the vacuum step of a blank, which is the same stack with a layer of HfO₂, less this stack's. The learned potential is poor for open 4f shells, so it melted La in place of Pr, and only the DFT relaxation tells the two apart. There Pr is trivalent, with its 4f electrons held in the core, so their levels are left out of the gap.", "check_against_measurements": "This method missed its check: for six elements, differences between mean shifts were 0.32 V off, where 0.25 was allowed and predicting no change gives 0.44. That supports a large change's direction, and not its size. The other quantities are unchecked. No measured shift was compared for Pr. Measured with Sr alone, in other stacks: the most negative of five caps of unknown dose (Kirsch et al., Applied Physics Letters, 2008), whose shifts were 0.25 to 0.6 V in size (Sivasubramani et al., VLSI Symposium 2007).", "limits": "There is no silicon channel, gate metal or fixed charge, and the layer was put at the interface by hand. The potentials have no explicit long-range electrostatics. PET-MAD's energies favour large dipoles more than r²SCAN's do, so it probably exaggerates differences between layers. The slab's free faces can set its gap. The melt's height is fixed by an assumed volume for each oxide, which the added thickness mostly repeats.", "note": "This is one small glass. Its step scatters from glass to glass by 0.6 to 1.2 V, depending on the layer, so only the mean of many is a prediction. A state's shares are as our DFT code divides it among the atoms, and another division would give other shares.", "caution": "Some of these results are doubtful; see the notes after them.", "zero_of_the_shifts": "The blank only adds HfO₂ to HfO₂, which should shift nothing, yet its vacuum step lies 0.26 ± 0.05 V from that of the stack with no layer, for an unknown cause. So the zero of these shifts is unsure by about that much, and those from the blank were mostly more negative than the measured ones.", "threshold_shift_of_all_cells_V": {"mean": -0.888, "standard_error": 0.077, "cells": 127, "mean_from_the_stack_with_no_layer": -0.621}, "r2SCAN": {"vacuum_step_hafnia_less_silica_eV": -1.177, "slab_gap_eV": 4.179, "highest_filled_state_shares": {"O": 0.94, "Si": 0.0, "Hf": 0.05, "Sr": 0.01, "Pr": 0.0}, "lowest_empty_state_shares": {"O": 0.4, "Si": 0.0, "Hf": 0.6, "Sr": 0.0, "Pr": 0.0}, "threshold_shift_V": 0.15, "largest_force_left_eV_per_angstrom": 0.089, "dopants": {"Pr": {"effective_coordination_number": 5.14, "oxygen_bond_angstrom": 2.35, "share_of_its_oxygens_on_Si": 0.7, "share_of_its_oxygens_on_Hf": 0.3}, "Sr": {"effective_coordination_number": 5.46, "oxygen_bond_angstrom": 2.525, "share_of_its_oxygens_on_Si": 0.43, "share_of_its_oxygens_on_Hf": 0.61}}, "Si_O_Si_bridges": 43, "oxygens_on_one_Si": 10, "O_O_bonds": 0}, "structure_from_the_learned_potentials": {"cell_angstrom": [10.5, 10.5, 29.0], "elements": "O Si O Si O O O O O O Si O Si O O O O Si O Si O O O Si O O Si O O O O Si Si Si O O Si O Si O O O O O O O Si Si Si O Si O Si Si O Si O O O O Si O Si Si O O O O O O Si O O Hf O O O O O O O Hf O O Hf O O Hf Hf Hf Hf O O O O O Hf O O O O O Hf O Hf Hf Hf O Hf O Hf Hf O O O Hf O Hf Hf O O O O Hf O O O O O O Hf O O Hf O O Hf O O Hf Hf O O O O O O Sr O O Sr Pr O O Sr Sr Pr O Sr Sr O", "tags": "10001100010110110101101110011001111100011100111000100111100001000000010011211212221112221112221121211221212112211211211221221222211222112112221111111111111111111", "positions_angstrom": [[1.26, 2.758, 10.374], [8.499, 0.38, 6.35], [6.005, 5.307, 7.942], [9.253, 5.872, 6.884], [6.816, 8.345, 12.068], [7.048, 3.914, 9.771], [2.183, 1.842, 8.13], [8.112, 10.235, 7.793], [0.698, 2.908, 6.21], [6.482, 9.032, 9.378], [9.8, 2.844, 7.057], [8.388, 4.83, 12.058], [0.952, 1.658, 9.23], [5.594, 0.103, 7.323], [1.422, 2.015, 13.124], [8.629, 0.28, 11.185], [1.512, 9.627, 7.799], [6.523, 7.912, 10.541], [10.091, 1.973, 8.394], [9.193, 7.115, 9.735], [4.403, 4.078, 9.73], [7.318, 10.379, 5.338], [6.622, 1.037, 9.686], [4.133, 4.581, 11.248], [5.372, 7.458, 15.265], [7.854, 5.862, 6.052], [1.434, 7.113, 6.035], [9.635, 8.636, 10.032], [2.74, 8.191, 9.767], [1.994, 0.681, 5.77], [9.397, 4.352, 7.423], [3.597, 7.519, 10.992], [10.022, 9.948, 10.921], [1.542, 3.049, 11.922], [10.134, 6.1, 10.594], [7.953, 6.951, 15.383], [5.011, 2.874, 6.135], [5.503, 6.865, 5.834], [4.252, 7.87, 5.842], [6.106, 4.873, 15.435], [3.247, 5.941, 11.36], [0.63, 0.317, 10.092], [9.069, 6.907, 8.148], [4.816, 9.271, 5.126], [7.677, 6.827, 10.232], [5.09, 7.21, 10.422], [7.159, 4.041, 11.37], [2.5, 8.381, 8.191], [2.096, 2.129, 6.526], [8.59, 2.023, 6.327], [6.489, 6.397, 15.856], [5.71, 4.23, 5.554], [5.738, 3.947, 8.818], [9.931, 5.464, 12.095], [5.658, 4.507, 11.958], [7.16, 0.996, 11.249], [0.6, 4.339, 12.346], [1.685, 7.072, 7.655], [0.053, 6.23, 5.917], [9.991, 10.393, 6.044], [1.025, 9.971, 6.269], [3.145, 3.554, 12.054], [6.66, 10.376, 8.505], [6.28, 5.552, 6.341], [3.852, 8.416, 7.309], [5.303, 1.534, 5.253], [3.381, 3.003, 6.1], [5.571, 2.79, 7.679], [1.128, 8.597, 5.44], [10.491, 9.467, 12.379], [5.718, 0.02, 5.7], [2.946, 6.941, 5.35], [4.416, 2.714, 20.453], [8.055, 0.379, 16.596], [6.421, 9.223, 22.054], [6.33, 6.324, 17.527], [8.142, 2.405, 16.855], [6.418, 3.976, 22.055], [1.205, 0.374, 20.012], [8.171, 3.65, 23.866], [8.171, 8.901, 23.867], [4.669, 5.09, 22.349], [1.151, 5.631, 20.08], [1.095, 4.652, 16.333], [9.772, 1.159, 19.716], [9.919, 9.224, 22.05], [1.177, 1.208, 23.814], [8.169, 10.339, 22.34], [1.262, 4.397, 18.26], [3.181, 1.342, 19.554], [8.477, 3.699, 18.373], [9.923, 1.249, 21.859], [4.671, 1.208, 23.813], [2.917, 3.977, 22.056], [6.5, 3.973, 18.862], [6.148, 0.467, 12.36], [4.671, 10.338, 22.341], [4.939, 0.055, 20.189], [1.168, 3.648, 23.874], [1.311, 8.737, 16.286], [9.802, 0.225, 17.92], [6.42, 6.5, 21.864], [2.919, 7.754, 23.445], [9.688, 5.369, 18.123], [2.919, 2.501, 23.441], [4.42, 0.908, 16.407], [9.92, 2.503, 23.442], [8.164, 2.406, 19.881], [1.068, 9.498, 18.076], [1.165, 8.901, 23.868], [1.17, 5.088, 22.348], [9.672, 6.653, 19.741], [5.121, 1.676, 18.169], [2.922, 1.254, 21.853], [8.125, 10.382, 20.259], [3.122, 6.727, 19.789], [4.666, 3.648, 23.869], [6.403, 6.051, 19.55], [6.52, 9.21, 19.591], [9.923, 3.973, 22.055], [8.163, 1.211, 23.811], [2.905, 5.804, 18.037], [1.176, 6.46, 23.817], [1.168, 10.34, 22.34], [10.278, 8.011, 18.499], [2.924, 6.504, 21.861], [2.918, 9.228, 22.059], [9.919, 6.5, 21.864], [8.172, 6.46, 23.819], [2.557, 2.925, 18.505], [6.097, 2.094, 19.896], [6.418, 1.25, 21.855], [4.671, 8.897, 23.867], [6.421, 7.752, 23.446], [3.616, 10.06, 15.151], [8.234, 5.185, 20.221], [9.92, 7.756, 23.443], [7.798, 7.625, 19.745], [5.054, 7.754, 19.451], [6.418, 2.502, 23.439], [8.172, 5.09, 22.346], [4.67, 6.457, 23.823], [2.92, 0.204, 17.78], [4.638, 5.367, 20.254], [6.254, 0.631, 15.521], [4.09, 2.596, 15.526], [6.844, 9.787, 17.779], [10.252, 6.765, 16.184], [10.018, 6.514, 13.3], [9.033, 10.038, 15.113], [3.738, 8.102, 16.9], [8.641, 8.388, 13.525], [10.366, 2.926, 18.857], [3.509, 8.445, 12.28], [6.42, 2.805, 14.356], [1.273, 10.295, 14.248], [5.16, 9.28, 13.641], [2.39, 8.392, 19.104], [2.347, 3.908, 14.566], [4.631, 4.136, 17.445], [7.422, 2.521, 11.873]]}, "structure_after_r2SCAN": {"cell_angstrom": [10.5, 10.5, 29.0], "elements": "O Si O Si O O O O O O Si O Si O O O O Si O Si O O O Si O O Si O O O O Si Si Si O O Si O Si O O O O O O O Si Si Si O Si O Si Si O Si O O O O Si O Si Si O O O O O O Si O O Hf O O O O O O O Hf O O Hf O O Hf Hf Hf Hf O O O O O Hf O O O O O Hf O Hf Hf Hf O Hf O Hf Hf O O O Hf O Hf Hf O O O O Hf O O O O O O Hf O O Hf O O Hf O O Hf Hf O O O O O O Sr O O Sr Pr O O Sr Sr Pr O Sr Sr O", "tags": "10001100010110110101101110011001111100011100111000100111100001000000010011211212221112221112221121211221212112211211211221221222211222112112221111111111111111111", "positions_angstrom": [[1.252, 2.825, 10.304], [8.499, 0.38, 6.35], [6.005, 5.307, 7.942], [9.253, 5.872, 6.884], [6.7, 8.432, 12.048], [7.061, 3.936, 9.747], [2.183, 1.842, 8.13], [8.112, 10.235, 7.793], [0.698, 2.908, 6.21], [6.434, 9.039, 9.359], [9.8, 2.844, 7.057], [8.4, 4.889, 12.019], [0.953, 1.669, 9.222], [5.594, 0.103, 7.323], [1.343, 2.032, 13.032], [8.597, 0.281, 11.137], [1.512, 9.627, 7.799], [6.484, 7.939, 10.532], [10.091, 1.973, 8.394], [9.208, 7.173, 9.72], [4.403, 4.069, 9.719], [7.318, 10.379, 5.338], [6.628, 1.07, 9.639], [4.142, 4.562, 11.239], [5.371, 7.713, 15.1], [7.854, 5.862, 6.052], [1.434, 7.113, 6.035], [9.658, 8.702, 9.915], [2.743, 8.174, 9.757], [1.994, 0.681, 5.77], [9.397, 4.352, 7.423], [3.595, 7.49, 10.978], [9.997, 9.964, 10.886], [1.531, 3.071, 11.852], [10.157, 6.172, 10.579], [7.846, 6.855, 15.233], [5.011, 2.874, 6.135], [5.503, 6.865, 5.834], [4.252, 7.87, 5.842], [5.76, 5.036, 15.216], [3.248, 5.915, 11.353], [0.64, 0.356, 10.126], [9.069, 6.907, 8.148], [4.816, 9.271, 5.126], [7.709, 6.92, 10.282], [5.087, 7.172, 10.394], [7.193, 4.062, 11.342], [2.5, 8.381, 8.191], [2.096, 2.129, 6.526], [8.59, 2.023, 6.327], [6.318, 6.496, 15.67], [5.71, 4.23, 5.554], [5.738, 3.947, 8.818], [9.948, 5.508, 12.064], [5.674, 4.488, 11.934], [7.162, 1.05, 11.201], [0.616, 4.382, 12.281], [1.685, 7.072, 7.655], [0.053, 6.23, 5.917], [9.991, 10.393, 6.044], [1.025, 9.971, 6.269], [3.148, 3.521, 12.014], [6.66, 10.376, 8.505], [6.28, 5.552, 6.341], [3.852, 8.416, 7.309], [5.303, 1.534, 5.253], [3.381, 3.003, 6.1], [5.571, 2.79, 7.679], [1.128, 8.597, 5.44], [10.403, 9.409, 12.331], [5.718, 0.02, 5.7], [2.946, 6.941, 5.35], [4.199, 2.798, 20.289], [7.827, 0.448, 16.415], [6.19, 9.31, 21.84], [6.114, 6.419, 17.33], [7.919, 2.507, 16.614], [6.187, 4.063, 21.841], [0.971, 0.448, 19.816], [7.94, 3.737, 23.652], [7.939, 8.988, 23.653], [4.437, 5.177, 22.135], [0.927, 5.708, 19.885], [0.865, 4.652, 16.176], [9.541, 1.229, 19.504], [9.688, 9.311, 21.836], [0.946, 1.294, 23.6], [7.938, 10.426, 22.126], [1.029, 4.457, 18.096], [2.963, 1.421, 19.379], [8.261, 3.78, 18.155], [9.691, 1.336, 21.645], [4.44, 1.294, 23.599], [2.686, 4.064, 21.842], [6.283, 4.06, 18.646], [6.071, 0.601, 12.26], [4.44, 10.425, 22.127], [4.71, 0.133, 19.981], [0.936, 3.735, 23.66], [1.141, 8.803, 16.12], [9.57, 0.299, 17.708], [6.189, 6.587, 21.65], [2.688, 7.841, 23.231], [9.474, 5.445, 17.935], [2.688, 2.588, 23.227], [4.204, 1.01, 16.241], [9.689, 2.59, 23.228], [7.946, 2.479, 19.649], [0.866, 9.584, 17.89], [0.934, 8.988, 23.654], [0.938, 5.175, 22.134], [9.437, 6.733, 19.536], [4.892, 1.78, 17.994], [2.691, 1.341, 21.639], [7.896, 10.464, 20.047], [2.885, 6.81, 19.577], [4.434, 3.735, 23.655], [6.176, 6.132, 19.346], [6.289, 9.285, 19.392], [9.692, 4.06, 21.841], [7.931, 1.298, 23.597], [2.654, 5.915, 17.813], [0.945, 6.547, 23.603], [0.937, 10.427, 22.126], [10.088, 8.09, 18.327], [2.693, 6.591, 21.647], [2.687, 9.315, 21.845], [9.688, 6.586, 21.65], [7.94, 6.546, 23.605], [2.344, 3.026, 18.367], [5.875, 2.206, 19.7], [6.187, 1.337, 21.641], [4.44, 8.984, 23.653], [6.189, 7.838, 23.232], [3.435, 10.136, 15.013], [8.003, 5.262, 20.014], [9.689, 7.843, 23.229], [7.575, 7.708, 19.532], [4.826, 7.833, 19.228], [6.186, 2.589, 23.225], [7.94, 5.176, 22.132], [4.439, 6.544, 23.609], [2.675, 0.325, 17.587], [4.402, 5.45, 20.029], [6.032, 0.74, 15.346], [3.894, 2.696, 15.375], [6.594, 9.872, 17.583], [10.15, 6.791, 16.01], [10.031, 6.526, 13.292], [8.746, 10.038, 14.958], [3.61, 8.21, 16.732], [8.523, 8.324, 13.438], [10.136, 2.984, 18.628], [3.492, 8.429, 12.244], [6.266, 2.937, 14.254], [1.152, 10.341, 14.136], [5.059, 9.472, 13.538], [2.204, 8.498, 18.906], [2.178, 4.02, 14.44], [4.388, 4.242, 17.278], [7.511, 2.554, 11.826]]}, "notes_on_the_results": {"known_limit": "Where our DFT code holds a lanthanide's 4f shell in the core, it uses pslibrary's PAW files with an added f projector. That projector was set by agreement with VASP, so a repeat in VASP isn't wholly independent. "}, "run_times": ["melt and quench of 2 cells with the learned potential PET-MAD, 64 runs (161 atoms): 2,069 to 5,123 s each on 4 vCPUs (AMD EPYC, Intel Xeon).", "r²SCAN relaxation in our DFT code, 127 runs (161 atoms): 134 to 1,292 s each on 16 vCPUs (AMD EPYC, Intel Xeon).", "HSE06 single point in our DFT code, 4 runs (161 atoms): 418 to 782 s each on 16 vCPUs (AMD EPYC, Intel Xeon)."]}